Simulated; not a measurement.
{"material": "La on BP(001)", "family": "semiconductors under one contact", "design": {"semiconductor": "BP", "face": "(001)", "contact": "La"}, "name": "La on BP(001)", "semiconductor": "BP", "semiconductor_face": "(001)", "contact": "La", "contact_structure": "fcc", "contact_space_group": "Fm-3m", "spin": "none, so any magnetic order is left out", "terminating_element": null, "segregated_element": null, "method": "Periodic cells of alternating semiconductor and contact, each with two interfaces and its own orientation of the contact, which takes the strain. The learned potential PET-MAD chose each cell's endings and arrangement. Our DFT code then relaxed all but the semiconductor's middle in r²SCAN (PAW, 480 eV). A barrier joins r²SCAN's Fermi level to the bulk's HSE06 band edges through the electrostatic potential in that middle, with spin–orbit coupling in the valence edge. It and the interface energy are means of the cell's two interfaces. The interface energy is against the bulk semiconductor and the strained contact, whose strain energy is the learned potential's, at the chemical potentials given, which are in the middle of any range that is left free, and against the pure element for any added atoms. That with no reservoir has each cell at the potentials that favour it least, of those that the two crystals allow. A relaxation has settled once its forces are under 0.12 eV/Å and the next step promises under 0.03 eV, or once they are under 0.35 eV/Å and two steps have gained under 0.03 eV.", "check_against_measurements": {"summary": "The calculated electron barriers were compared with 84 published values, for cleanly laid metals and a few silicides on 16 semiconductors, and their difference between two semiconductors under one contact was 0.42 eV off (root mean square), or 0.38 eV without two partly finished cases. Diamond, SiC, GaN and ZnO were then set aside, as their barriers had been 0.6 to 1.2 eV off in separate checks of changing the contact, and on the other eleven it was 0.30 eV off, against 0.58 eV for predicting none, with barriers that were 0.16 eV too low on average, and nearly 0.4 eV on ZnS, ZnTe and CdTe. The difference between two contacts on one III–V crystal was worse than predicting none, and so was that between two nitrides or other such compounds on Si or Ge. On Ge, counting a later comparison, six of the seven contacts that were calculated under 0.35 eV measure 0.49 to 0.60. The ordered alloys, InAs, GaSb, AlSb, AlP, BP, BAs, BeTe, CdSe, the polar faces of CdS, compound contacts on any of these but Si and Ge, hole barriers, interface energies and the effect of changing the face are unchecked.", "properties": {"electron barrier": {"bar": "missed, with an error in a change of 0.42 eV, against a bar of 0.40 and 1.50 for predicting no change, once two partly finished cases are counted", "least_change_taken_as_resolved": "0.45 eV"}}, "failed": {"a barrier's change between two contacts on one III–V crystal": "an error in a change of 0.22 eV, against a bar of 0.40 and 0.17 for predicting no change", "a barrier's change between two nitrides or other such compounds on Si or Ge": "an error in a change of 0.36 eV, against a bar of 0.40 and 0.26 for predicting no change"}}, "notes": ["every interface is clean and at 0 K; the search lets the outer 3 to 4 Å of each crystal mix, which for a reactive metal can take up most or all of the contact, as that may be only 11 Å thick", "the search is short and can miss the lowest arrangement, and the barriers have no image lowering or band bending", "the k-mesh is shifted to leave out the zone's centre, so states at a band's very edge aren't sampled; a negative barrier means that the Fermi level lies in the band, and its size is rough", "VASP supplied the band edges' small steps from the k-mesh to the true extrema, and the spin–orbit shift"], "caution": "Some of these results are doubtful; see the notes after them.", "electron_barrier_eV": 0.83, "hole_barrier_eV": 1.12, "hse06_band_gap_eV": 1.95, "interface_energy_J_per_m2": -1.56, "interface_energy_with_no_reservoir_J_per_m2": -0.92, "values_are": "means over the cells", "cells_without_a_result": 0, "barrier_standard_error_eV": 0.08, "barrier_standard_error_is": "from the 0.14 eV by which such a contact's cells usually scatter", "chemical_potentials_against_the_elements_eV": {"B": -0.48, "P": -0.48, "La": 0.0}, "cells": [{"contact_face": "(100)", "contact_strains_percent": [-4.1, -4.1], "area_angstrom2": 51.3, "formula": "B45La19P54", "electron_barrier_eV": 0.85, "hole_barrier_eV": 1.1, "interface_energy_J_per_m2": -1.76, "rough_electron_barriers_at_the_semiconductors_upper_and_lower_faces_from_the_field_in_its_middle_eV": [1.0, 0.7], "k_mesh": [4, 4, 1], "largest_force_eV_per_angstrom": 0.135, "relaxation_settled": false, "thickest_mixed_layer_angstrom": 2.6, "contact_atoms": 19, "contact_atoms_over_3.6_angstrom_from_the_semiconductors": 3, "structure_from_the_learned_potential": {"lattice_angstrom": [[3.205, 6.409, 0.0], [-6.409, 3.205, 0.0], [-2.097, -0.656, 36.526]], "species": ["La", "La", "La", "La", "P", "P", "La", "La", "La", "P", "P", "P", "P", "P", "B", "B", "B", "B", "B", "P", "P", "P", "P", "P", "B", "B", "B", "B", "B", "P", "P", "P", "P", "P", "B", "B", "B", "B", "B", "P", "P", "P", "P", "P", "B", "B", "B", "B", "B", "P", "P", "P", "P", "P", "B", "B", "B", "B", "B", "P", "P", "P", "P", "P", "B", "B", "B", "B", "B", "P", "P", "P", "P", "P", "B", "B", "B", "B", "B", "P", "P", "P", "P", "P", "B", "B", "B", "B", "B", "P", "P", "P", "P", "P", "B", "B", "B", "B", "B", "P", "P", "P", "P", "P", "La", "La", "La", "La", "P", "P", "La", "La", "La", "La", "La", "La", "La", "La"], "cartesian_positions_angstrom": [[-2.489, 4.35, -15.848], [-0.678, 7.238, -15.801], [0.221, 2.592, -15.154], [2.307, 5.344, -14.687], [-4.725, 3.42, -14.167], [-0.428, 5.08, -13.714], [-0.185, 7.779, -12.422], [-2.868, 5.139, -12.227], [0.131, 1.507, -11.716], [-1.686, 3.27, -10.305], [1.633, 3.642, -10.268], [1.578, 6.0, -10.27], [-1.587, 6.77, -10.127], [-4.751, 2.802, -10.148], [-0.017, 3.255, -9.164], [-3.219, 9.534, -9.1], [-3.224, 6.486, -9.066], [0.025, 6.409, -9.056], [-3.181, 3.16, -9.038], [0.014, 1.605, -8.028], [-3.228, 4.82, -7.978], [-0.047, 4.805, -7.939], [-3.134, 1.585, -7.895], [-3.211, 8.017, -7.862], [-4.814, 4.812, -6.841], [-1.63, 4.811, -6.811], [-1.555, 1.601, -6.8], [-1.575, 8.007, -6.787], [1.573, 4.81, -6.788], [-4.797, 3.213, -5.677], [1.588, 3.199, -5.674], [1.611, 6.412, -5.66], [-1.596, 3.207, -5.673], [-1.604, 6.405, -5.662], [0.003, 6.411, -4.531], [-3.2, 3.206, -4.536], [-3.211, 6.408, -4.536], [0.01, -0.002, -4.533], [-0.003, 3.207, -4.531], [-3.205, 1.602, -3.399], [-3.205, 4.807, -3.399], [-3.205, 8.012, -3.399], [0.0, 1.602, -3.399], [0.0, 4.807, -3.399], [1.602, 4.807, -2.266], [-1.602, 1.602, -2.266], [-1.602, 4.807, -2.266], [-1.602, 8.012, -2.266], [-4.807, 4.807, -2.266], [1.602, 6.409, -1.133], [-1.602, 3.205, -1.133], [-1.602, 6.409, -1.133], [-4.807, 3.205, -1.133], [1.602, 3.205, -1.133], [-3.205, 6.409, 0.0], [0.0, 0.0, 0.0], [0.0, 3.205, 0.0], [0.0, 6.409, 0.0], [-3.205, 3.205, 0.0], [-3.205, 8.012, 1.133], [0.0, 1.602, 1.133], [0.0, 4.807, 1.133], [-3.205, 1.602, 1.133], [-3.205, 4.807, 1.133], [-1.602, 4.807, 2.266], [-1.602, 8.012, 2.266], [-4.807, 4.807, 2.266], [1.602, 4.807, 2.266], [-1.602, 1.602, 2.266], [-1.602, 6.409, 3.399], [-4.807, 3.205, 3.399], [1.602, 3.205, 3.399], [1.602, 6.409, 3.399], [-1.602, 3.205, 3.399], [0.002, 3.207, 4.536], [-0.0, 6.405, 4.53], [-3.206, 3.204, 4.536], [-3.205, 6.408, 4.534], [-0.0, 0.005, 4.534], [-0.002, 4.807, 5.674], [-3.204, 1.593, 5.661], [-3.2, 4.807, 5.678], [-3.213, 8.014, 5.66], [-0.002, 1.608, 5.673], [-1.61, 7.989, 6.776], [1.599, 4.835, 6.806], [-4.804, 4.818, 6.809], [-1.609, 1.606, 6.81], [-1.595, 4.786, 6.828], [-4.789, 3.173, 7.886], [-1.61, 6.396, 7.934], [1.592, 3.25, 7.938], [1.602, 6.439, 7.955], [-1.609, 3.175, 7.984], [-6.366, 3.2, 9.036], [-3.218, 6.412, 9.07], [-0.016, 6.46, 9.091], [-3.239, 3.168, 9.108], [0.006, 3.209, 9.119], [-3.085, 8.024, 10.156], [-3.521, 4.795, 10.196], [-0.17, 4.877, 10.19], [0.399, 1.545, 10.199], [-0.083, 8.007, 10.361], [1.647, 6.06, 12.018], [-1.228, 3.181, 12.051], [-2.196, 6.539, 12.379], [-4.67, 3.897, 12.825], [1.264, 3.49, 13.554], [-2.358, 4.253, 14.654], [-0.716, 1.872, 15.451], [0.188, 5.538, 15.497], [-4.754, 2.891, 15.863], [-3.494, 6.683, 15.911], [2.519, 5.999, 18.916], [-0.454, 7.112, 18.464], [0.718, 2.882, 18.474], [-2.213, 3.942, 17.835]]}, "structure_relaxed_in_r2scan": {"lattice_angstrom": [[3.205, 6.409, 0.0], [-6.409, 3.205, 0.0], [-2.14, -0.979, 36.864]], "species": ["La", "La", "La", "La", "P", "P", "La", "La", "La", "P", "P", "P", "P", "P", "B", "B", "B", "B", "B", "P", "P", "P", "P", "P", "B", "B", "B", "B", "B", "P", "P", "P", "P", "P", "B", "B", "B", "B", "B", "P", "P", "P", "P", "P", "B", "B", "B", "B", "B", "P", "P", "P", "P", "P", "B", "B", "B", "B", "B", "P", "P", "P", "P", "P", "B", "B", "B", "B", "B", "P", "P", "P", "P", "P", "B", "B", "B", "B", "B", "P", "P", "P", "P", "P", "B", "B", "B", "B", "B", "P", "P", "P", "P", "P", "B", "B", "B", "B", "B", "P", "P", "P", "P", "P", "La", "La", "La", "La", "P", "P", "La", "La", "La", "La", "La", "La", "La", "La"], "cartesian_positions_angstrom": [[-2.588, 4.643, -16.048], [-0.833, 7.783, -16.09], [0.324, 2.933, -15.15], [2.356, 5.986, -15.021], [-4.61, 3.781, -14.016], [-0.394, 5.592, -14.123], [-0.117, 8.024, -12.455], [-2.687, 5.38, -12.401], [0.236, 1.439, -11.686], [-1.667, 3.328, -10.335], [1.641, 3.651, -10.239], [1.576, 6.01, -10.226], [-1.567, 6.801, -10.082], [-4.78, 2.724, -10.091], [-0.026, 3.269, -9.166], [-3.234, 9.514, -9.061], [-3.223, 6.502, -9.047], [0.03, 6.405, -9.036], [-3.172, 3.157, -9.069], [0.006, 1.609, -8.015], [-3.235, 4.818, -7.984], [-0.049, 4.808, -7.926], [-3.126, 1.59, -7.893], [-3.219, 8.011, -7.833], [-4.818, 4.809, -6.834], [-1.638, 4.806, -6.81], [-1.557, 1.6, -6.785], [-1.573, 8.002, -6.781], [1.568, 4.807, -6.772], [-4.804, 3.206, -5.677], [1.584, 3.196, -5.669], [1.609, 6.409, -5.65], [-1.599, 3.209, -5.665], [-1.608, 6.402, -5.662], [-0.004, 6.411, -4.529], [-3.207, 3.206, -4.536], [-3.213, 6.406, -4.534], [0.007, -0.003, -4.529], [-0.004, 3.205, -4.527], [-3.205, 1.602, -3.399], [-3.205, 4.807, -3.399], [-3.205, 8.012, -3.399], [0.0, 1.602, -3.399], [0.0, 4.807, -3.399], [1.602, 4.807, -2.266], [-1.602, 1.602, -2.266], [-1.602, 4.807, -2.266], [-1.602, 8.012, -2.266], [-4.807, 4.807, -2.266], [1.602, 6.409, -1.133], [-1.602, 3.205, -1.133], [-1.602, 6.409, -1.133], [-4.807, 3.205, -1.133], [1.602, 3.205, -1.133], [-3.205, 6.409, 0.0], [0.0, 0.0, 0.0], [0.0, 3.205, 0.0], [0.0, 6.409, 0.0], [-3.205, 3.205, 0.0], [-3.205, 8.012, 1.133], [0.0, 1.602, 1.133], [0.0, 4.807, 1.133], [-3.205, 1.602, 1.133], [-3.205, 4.807, 1.133], [-1.602, 4.807, 2.266], [-1.602, 8.012, 2.266], [-4.807, 4.807, 2.266], [1.602, 4.807, 2.266], [-1.602, 1.602, 2.266], [-1.602, 6.409, 3.399], [-4.807, 3.205, 3.399], [1.602, 3.205, 3.399], [1.602, 6.409, 3.399], [-1.602, 3.205, 3.399], [0.002, 3.197, 4.533], [-0.0, 6.401, 4.53], [-3.207, 3.204, 4.534], [-3.204, 6.404, 4.531], [-0.001, -0.007, 4.532], [-0.003, 4.8, 5.669], [-3.202, 1.594, 5.658], [-3.196, 4.806, 5.676], [-3.205, 8.005, 5.665], [0.003, 1.597, 5.672], [-1.6, 7.992, 6.783], [1.598, 4.82, 6.796], [-4.799, 4.808, 6.812], [-1.607, 1.606, 6.799], [-1.596, 4.797, 6.816], [-4.789, 3.171, 7.911], [-1.606, 6.404, 7.937], [1.587, 3.228, 7.936], [1.594, 6.428, 7.932], [-1.609, 3.192, 7.96], [-6.387, 3.198, 9.026], [-3.22, 6.421, 9.074], [-0.012, 6.435, 9.09], [-3.216, 3.175, 9.117], [0.002, 3.207, 9.115], [-3.237, 8.048, 10.16], [-3.391, 4.803, 10.182], [-0.047, 4.859, 10.209], [0.245, 1.545, 10.175], [0.012, 7.989, 10.324], [1.678, 5.963, 12.273], [-1.258, 3.178, 12.032], [-2.043, 6.561, 12.213], [-4.641, 3.914, 12.676], [1.194, 3.418, 13.572], [-2.413, 4.296, 14.634], [-0.744, 1.936, 15.46], [0.058, 5.588, 15.421], [-4.946, 2.965, 15.636], [-3.487, 6.713, 15.908], [2.443, 6.068, 18.67], [-0.526, 7.272, 18.544], [0.686, 2.897, 18.672], [-2.422, 4.031, 17.857]]}}, {"contact_face": "(110)", "contact_strains_percent": [5.0, -1.0], "area_angstrom2": 61.6, "formula": "B66La23P76", "electron_barrier_eV": 0.73, "hole_barrier_eV": 1.22, "interface_energy_J_per_m2": -1.49, "rough_electron_barriers_at_the_semiconductors_upper_and_lower_faces_from_the_field_in_its_middle_eV": [0.62, 0.83], "k_mesh": [4, 4, 1], "largest_force_eV_per_angstrom": 0.081, "relaxation_settled": true, "thickest_mixed_layer_angstrom": 3.0, "contact_atoms": 23, "contact_atoms_over_3.6_angstrom_from_the_semiconductors": 3, "structure_from_the_learned_potential": {"lattice_angstrom": [[6.409, 0.0, 0.0], [0.0, 9.614, 0.0], [0.87, 0.919, 41.554]], "species": ["La", "La", "P", "P", "La", "La", "La", "La", "P", "P", "P", "P", "P", "P", "B", "B", "B", "B", "B", "B", "P", "P", "P", "P", "P", "P", "B", "B", "B", "B", "B", "B", "P", "P", "P", "P", "P", "P", "B", "B", "B", "B", "B", "B", "P", "P", "P", "P", "P", "P", "B", "B", "B", "B", "B", "B", "P", "P", "P", "P", "P", "P", "B", "B", "B", "B", "B", "B", "P", "P", "P", "P", "P", "P", "B", "B", "B", "B", "B", "B", "P", "P", "P", "P", "P", "P", "B", "B", "B", "B", "B", "B", "P", "P", "P", "P", "P", "P", "B", "B", "B", "B", "B", "B", "P", "P", "P", "P", "P", "P", "B", "B", "B", "B", "B", "B", "P", "P", "P", "P", "P", "P", "B", "B", "B", "B", "B", "B", "P", "P", "P", "P", "P", "P", "B", "B", "B", "B", "B", "B", "P", "P", "P", "P", "P", "P", "La", "La", "La", "La", "La", "P", "P", "La", "La", "La", "La", "La", "La", "La", "La", "La", "La", "La", "La"], "cartesian_positions_angstrom": [[6.418, 4.243, -17.486], [3.229, 6.892, -17.529], [5.198, 8.771, -16.118], [3.44, 4.211, -16.334], [4.754, 1.833, -15.066], [4.846, 6.267, -14.676], [1.511, 9.04, -14.466], [1.654, 3.616, -14.064], [6.427, 1.481, -12.674], [3.169, 1.457, -12.662], [3.224, 7.592, -12.428], [6.405, 7.588, -12.402], [3.238, 5.296, -12.358], [6.393, 5.288, -12.362], [1.596, 1.588, -11.481], [4.803, 1.562, -11.504], [1.61, 7.927, -11.303], [1.612, 4.916, -11.282], [4.808, 7.922, -11.282], [4.814, 4.916, -11.248], [4.808, 3.188, -10.316], [1.605, 3.204, -10.296], [1.604, 9.608, -10.277], [4.808, 9.606, -10.286], [1.61, 6.425, -10.06], [4.811, 6.426, -10.042], [6.406, 3.201, -9.142], [3.21, 3.2, -9.14], [0.001, 9.61, -9.124], [3.208, 9.611, -9.125], [0.007, 6.419, -8.969], [3.207, 6.418, -8.966], [0.003, 1.603, -7.985], [3.206, 1.602, -7.984], [0.001, 4.775, -7.928], [3.208, 4.774, -7.927], [0.004, 8.046, -7.911], [3.204, 8.046, -7.911], [4.809, 1.604, -6.836], [1.604, 1.604, -6.833], [4.809, 4.785, -6.795], [1.604, 4.784, -6.797], [4.809, 8.036, -6.786], [1.604, 8.036, -6.784], [1.603, 3.192, -5.67], [1.603, 6.408, -5.675], [1.604, 0.017, -5.665], [4.808, 3.191, -5.67], [4.808, 6.409, -5.677], [4.808, 0.017, -5.667], [3.206, 0.008, -4.532], [3.206, 3.198, -4.534], [3.206, 6.408, -4.537], [6.41, 0.008, -4.532], [6.41, 3.198, -4.534], [6.41, 6.408, -4.537], [3.205, 1.602, -3.399], [3.205, 4.807, -3.399], [3.205, 8.012, -3.399], [6.409, 1.602, -3.399], [6.409, 4.807, -3.399], [6.409, 8.012, -3.399], [4.807, 8.012, -2.266], [4.807, 1.602, -2.266], [4.807, 4.807, -2.266], [1.602, 8.012, -2.266], [1.602, 1.602, -2.266], [1.602, 4.807, -2.266], [4.807, 9.614, -1.133], [4.807, 3.205, -1.133], [4.807, 6.409, -1.133], [1.602, 9.614, -1.133], [1.602, 3.205, -1.133], [1.602, 6.409, -1.133], [0.0, 6.409, 0.0], [0.0, 0.0, 0.0], [0.0, 3.205, 0.0], [3.205, 6.409, 0.0], [3.205, 0.0, 0.0], [3.205, 3.205, 0.0], [0.0, 8.012, 1.133], [0.0, 1.602, 1.133], [0.0, 4.807, 1.133], [3.205, 8.012, 1.133], [3.205, 1.602, 1.133], [3.205, 4.807, 1.133], [1.602, 4.807, 2.266], [1.602, 8.012, 2.266], [1.602, 1.602, 2.266], [4.807, 4.807, 2.266], [4.807, 8.012, 2.266], [4.807, 1.602, 2.266], [1.602, 6.409, 3.399], [1.602, 0.0, 3.399], [1.602, 3.205, 3.399], [4.807, 6.409, 3.399], [4.807, 0.0, 3.399], [4.807, 3.205, 3.399], [3.204, 3.205, 4.531], [3.205, 6.408, 4.53], [3.205, 0.001, 4.524], [-0.0, 3.205, 4.543], [-0.0, 6.41, 4.542], [-0.0, 0.0, 4.539], [3.204, 4.806, 5.665], [3.204, 8.015, 5.654], [3.203, 1.598, 5.658], [-0.001, 4.808, 5.685], [-0.001, 8.014, 5.68], [-0.001, 1.598, 5.682], [1.62, 8.017, 6.799], [4.787, 8.017, 6.8], [1.618, 1.595, 6.804], [4.788, 1.595, 6.804], [4.793, 4.808, 6.813], [1.614, 4.808, 6.812], [1.622, 6.424, 7.937], [1.621, 3.192, 7.937], [4.784, 3.192, 7.938], [4.784, 6.424, 7.937], [4.782, 9.609, 7.948], [1.622, 9.608, 7.947], [6.408, 3.181, 9.019], [6.408, 6.44, 9.016], [6.407, 9.605, 9.029], [3.202, 3.198, 9.126], [3.202, 6.421, 9.127], [3.201, 9.606, 9.147], [0.001, 4.816, 10.056], [6.406, 1.569, 10.146], [6.407, 8.032, 10.166], [3.2, 4.811, 10.275], [3.197, 1.605, 10.298], [3.201, 8.001, 10.319], [4.905, 4.82, 11.272], [1.497, 4.817, 11.283], [4.865, 1.573, 11.37], [1.529, 1.575, 11.38], [4.872, 8.026, 11.403], [1.531, 8.021, 11.404], [5.244, 3.24, 12.382], [1.147, 3.242, 12.404], [5.245, 6.362, 12.456], [1.163, 6.364, 12.469], [5.06, 0.005, 12.6], [1.353, -0.005, 12.604], [3.212, 1.97, 14.048], [3.217, 7.733, 14.172], [6.304, 4.612, 14.749], [0.024, 0.156, 15.382], [3.057, 5.146, 16.931], [4.756, 2.636, 16.552], [1.709, 7.824, 16.863], [3.936, 9.539, 17.567], [5.891, 6.195, 17.59], [1.282, 2.572, 17.464], [0.683, 9.453, 19.386], [2.354, 6.793, 19.824], [4.449, 3.072, 19.63], [3.698, 10.049, 21.16], [5.274, 6.627, 20.879], [1.005, 3.587, 20.635], [0.565, 11.271, 23.131], [1.113, 8.174, 23.169], [4.049, 3.863, 22.692]]}, "structure_relaxed_in_r2scan": {"lattice_angstrom": [[6.409, 0.0, 0.0], [0.0, 9.614, 0.0], [0.898, 0.843, 41.738]], "species": ["La", "La", "P", "P", "La", "La", "La", "La", "P", "P", "P", "P", "P", "P", "B", "B", "B", "B", "B", "B", "P", "P", "P", "P", "P", "P", "B", "B", "B", "B", "B", "B", "P", "P", "P", "P", "P", "P", "B", "B", "B", "B", "B", "B", "P", "P", "P", "P", "P", "P", "B", "B", "B", "B", "B", "B", "P", "P", "P", "P", "P", "P", "B", "B", "B", "B", "B", "B", "P", "P", "P", "P", "P", "P", "B", "B", "B", "B", "B", "B", "P", "P", "P", "P", "P", "P", "B", "B", "B", "B", "B", "B", "P", "P", "P", "P", "P", "P", "B", "B", "B", "B", "B", "B", "P", "P", "P", "P", "P", "P", "B", "B", "B", "B", "B", "B", "P", "P", "P", "P", "P", "P", "B", "B", "B", "B", "B", "B", "P", "P", "P", "P", "P", "P", "B", "B", "B", "B", "B", "B", "P", "P", "P", "P", "P", "P", "La", "La", "La", "La", "La", "P", "P", "La", "La", "La", "La", "La", "La", "La", "La", "La", "La", "La", "La"], "cartesian_positions_angstrom": [[6.551, 4.075, -17.382], [3.296, 6.855, -17.586], [5.32, 8.715, -16.202], [3.495, 4.198, -16.39], [4.736, 1.78, -15.12], [4.909, 6.226, -14.712], [1.487, 9.045, -14.522], [1.628, 3.619, -14.144], [6.411, 1.48, -12.662], [3.164, 1.505, -12.648], [3.227, 7.603, -12.444], [6.403, 7.604, -12.391], [3.239, 5.286, -12.384], [6.4, 5.289, -12.362], [1.584, 1.588, -11.468], [4.798, 1.565, -11.504], [1.616, 7.926, -11.308], [1.616, 4.915, -11.293], [4.803, 7.923, -11.292], [4.809, 4.908, -11.271], [4.809, 3.192, -10.314], [1.601, 3.208, -10.288], [1.602, 9.606, -10.277], [4.803, 9.604, -10.285], [1.613, 6.424, -10.073], [4.809, 6.421, -10.059], [6.406, 3.204, -9.136], [3.211, 3.202, -9.138], [-0.002, 9.604, -9.124], [3.204, 9.606, -9.123], [0.009, 6.415, -8.977], [3.206, 6.413, -8.971], [-0.001, 1.6, -7.986], [3.208, 1.6, -7.985], [-0.0, 4.776, -7.93], [3.21, 4.774, -7.928], [-0.001, 8.042, -7.916], [3.205, 8.043, -7.915], [4.809, 1.605, -6.831], [1.604, 1.602, -6.835], [4.81, 4.789, -6.793], [1.604, 4.782, -6.798], [4.806, 8.031, -6.787], [1.602, 8.031, -6.789], [1.601, 3.19, -5.672], [1.603, 6.406, -5.676], [1.604, 0.012, -5.669], [4.807, 3.195, -5.67], [4.807, 6.41, -5.672], [4.809, 0.014, -5.668], [3.207, 0.008, -4.533], [3.203, 3.198, -4.534], [3.204, 6.408, -4.535], [6.412, 0.008, -4.532], [6.409, 3.198, -4.534], [6.411, 6.407, -4.536], [3.205, 1.602, -3.399], [3.205, 4.807, -3.399], [3.205, 8.012, -3.399], [6.409, 1.602, -3.399], [6.409, 4.807, -3.399], [6.409, 8.012, -3.399], [4.807, 8.012, -2.266], [4.807, 1.602, -2.266], [4.807, 4.807, -2.266], [1.602, 8.012, -2.266], [1.602, 1.602, -2.266], [1.602, 4.807, -2.266], [4.807, 9.614, -1.133], [4.807, 3.205, -1.133], [4.807, 6.409, -1.133], [1.602, 9.614, -1.133], [1.602, 3.205, -1.133], [1.602, 6.409, -1.133], [0.0, 6.409, 0.0], [0.0, 0.0, 0.0], [0.0, 3.205, 0.0], [3.205, 6.409, 0.0], [3.205, 0.0, 0.0], [3.205, 3.205, 0.0], [0.0, 8.012, 1.133], [0.0, 1.602, 1.133], [0.0, 4.807, 1.133], [3.205, 8.012, 1.133], [3.205, 1.602, 1.133], [3.205, 4.807, 1.133], [1.602, 4.807, 2.266], [1.602, 8.012, 2.266], [1.602, 1.602, 2.266], [4.807, 4.807, 2.266], [4.807, 8.012, 2.266], [4.807, 1.602, 2.266], [1.602, 6.409, 3.399], [1.602, 0.0, 3.399], [1.602, 3.205, 3.399], [4.807, 6.409, 3.399], [4.807, 0.0, 3.399], [4.807, 3.205, 3.399], [3.205, 3.205, 4.532], [3.205, 6.411, 4.532], [3.205, 0.001, 4.524], [0.0, 3.205, 4.542], [0.0, 6.41, 4.542], [0.001, 0.005, 4.54], [3.205, 4.807, 5.665], [3.204, 8.018, 5.655], [3.205, 1.598, 5.658], [-0.001, 4.807, 5.682], [-0.001, 8.017, 5.676], [-0.001, 1.602, 5.684], [1.62, 8.017, 6.799], [4.789, 8.016, 6.801], [1.622, 1.6, 6.806], [4.788, 1.601, 6.809], [4.796, 4.811, 6.811], [1.612, 4.811, 6.809], [1.615, 6.424, 7.936], [1.618, 3.199, 7.938], [4.788, 3.2, 7.941], [4.787, 6.424, 7.938], [4.784, 9.612, 7.946], [1.619, 9.611, 7.944], [6.41, 3.179, 9.03], [6.407, 6.447, 9.027], [6.407, 9.609, 9.034], [3.202, 3.204, 9.122], [3.2, 6.415, 9.118], [3.201, 9.612, 9.141], [-0.001, 4.819, 10.066], [6.405, 1.563, 10.167], [6.406, 8.046, 10.182], [3.197, 4.814, 10.271], [3.198, 1.614, 10.294], [3.199, 7.994, 10.299], [4.902, 4.826, 11.282], [1.498, 4.826, 11.29], [4.864, 1.573, 11.378], [1.534, 1.577, 11.388], [4.862, 8.029, 11.395], [1.538, 8.03, 11.4], [5.25, 3.243, 12.381], [1.14, 3.246, 12.399], [5.24, 6.374, 12.453], [1.159, 6.381, 12.46], [4.933, -0.0, 12.601], [1.478, -0.002, 12.612], [3.204, 1.949, 14.036], [3.22, 7.843, 14.155], [6.356, 4.61, 14.767], [-0.005, 0.055, 15.208], [3.074, 5.225, 16.804], [4.766, 2.667, 16.545], [1.689, 7.941, 16.989], [4.009, 9.547, 17.605], [5.983, 6.159, 17.756], [1.312, 2.539, 17.337], [0.722, 9.461, 19.54], [2.551, 6.797, 19.806], [4.514, 3.038, 19.653], [3.82, 9.872, 21.229], [5.555, 6.322, 20.967], [1.208, 3.542, 20.816], [0.8, 11.196, 23.344], [1.119, 8.048, 23.176], [4.306, 3.758, 22.766]]}}, {"contact_face": "(111)", "contact_strains_percent": [3.8, -4.5], "area_angstrom2": 71.9, "formula": "B63La28P74", "electron_barrier_eV": 0.92, "hole_barrier_eV": 1.03, "interface_energy_J_per_m2": -1.43, "rough_electron_barriers_at_the_semiconductors_upper_and_lower_faces_from_the_field_in_its_middle_eV": [0.83, 1.0], "k_mesh": [4, 4, 1], "largest_force_eV_per_angstrom": 0.156, "relaxation_settled": false, "thickest_mixed_layer_angstrom": 1.8, "contact_atoms": 28, "contact_atoms_over_3.6_angstrom_from_the_semiconductors": 8, "structure_from_the_learned_potential": {"lattice_angstrom": [[3.205, 6.409, 0.0], [-9.614, 3.205, 0.0], [-2.914, -0.771, 37.186]], "species": ["P", "P", "La", "La", "La", "La", "La", "P", "P", "P", "P", "P", "P", "P", "B", "B", "B", "B", "B", "B", "B", "P", "P", "P", "P", "P", "P", "P", "B", "B", "B", "B", "B", "B", "B", "P", "P", "P", "P", "P", "P", "P", "B", "B", "B", "B", "B", "B", "B", "P", "P", "P", "P", "P", "P", "P", "B", "B", "B", "B", "B", "B", "B", "P", "P", "P", "P", "P", "P", "P", "B", "B", "B", "B", "B", "B", "B", "P", "P", "P", "P", "P", "P", "P", "B", "B", "B", "B", "B", "B", "B", "P", "P", "P", "P", "P", "P", "P", "B", "B", "B", "B", "B", "B", "B", "P", "P", "P", "P", "P", "P", "P", "B", "B", "B", "B", "B", "B", "B", "P", "P", "P", "P", "P", "P", "P", "B", "B", "B", "B", "B", "B", "B", "P", "P", "P", "P", "P", "P", "P", "La", "La", "La", "La", "La", "P", "P", "La", "La", "La", "La", "La", "La", "La", "La", "La", "La", "La", "La", "La", "La", "La", "La", "La", "La"], "cartesian_positions_angstrom": [[-3.123, 7.873, -13.76], [-0.032, 5.049, -13.6], [-6.652, 8.067, -12.404], [-3.114, 5.254, -12.339], [-0.157, 2.408, -12.274], [-0.339, 7.602, -12.135], [-6.522, 4.071, -12.295], [1.672, 6.555, -10.318], [-7.926, 6.296, -10.299], [-4.742, 3.237, -10.271], [-4.835, 6.759, -10.214], [-8.058, 2.769, -10.196], [-1.655, 3.637, -10.151], [-1.616, 6.015, -10.065], [-6.389, 3.168, -9.138], [0.043, 3.231, -9.147], [0.062, 6.413, -9.108], [3.187, 6.375, -9.075], [-6.414, 6.432, -9.065], [-3.227, 6.408, -9.031], [-3.223, 3.266, -9.032], [0.011, 1.617, -7.992], [-6.414, 4.792, -7.977], [-3.19, 1.615, -7.96], [0.069, 4.812, -7.945], [-3.154, 8.019, -7.934], [-6.45, 8.009, -7.899], [-3.269, 4.828, -7.876], [-8.013, 4.812, -6.832], [-1.586, 1.6, -6.83], [-1.59, 4.817, -6.827], [-4.801, 8.016, -6.823], [-4.776, 1.605, -6.795], [-4.848, 4.8, -6.774], [1.606, 4.799, -6.754], [-1.594, 3.207, -5.688], [-1.588, 6.409, -5.67], [-8.01, 6.394, -5.657], [1.602, 6.418, -5.664], [-4.807, 3.202, -5.653], [-4.819, 6.415, -5.666], [-8.015, 3.209, -5.684], [0.002, 0.002, -4.534], [-0.003, 3.2, -4.534], [-6.414, 3.202, -4.535], [-6.41, 6.411, -4.526], [0.006, 6.415, -4.529], [-3.198, 3.205, -4.535], [-3.204, 6.407, -4.539], [0.0, 1.602, -3.399], [0.0, 4.807, -3.399], [-6.409, 4.807, -3.399], [-6.409, 8.012, -3.399], [-3.205, 1.602, -3.399], [-3.205, 4.807, -3.399], [-3.205, 8.012, -3.399], [-4.807, 8.012, -2.266], [-8.012, 4.807, -2.266], [-4.807, 1.602, -2.266], [-4.807, 4.807, -2.266], [1.602, 4.807, -2.266], [-1.602, 1.602, -2.266], [-1.602, 4.807, -2.266], [-8.012, 3.205, -1.133], [-8.012, 6.409, -1.133], [-4.807, 3.205, -1.133], [-4.807, 6.409, -1.133], [1.602, 6.409, -1.133], [-1.602, 3.205, -1.133], [-1.602, 6.409, -1.133], [-3.205, 6.409, 0.0], [-6.409, 3.205, 0.0], [0.0, 6.409, 0.0], [-3.205, 3.205, 0.0], [-6.409, 6.409, 0.0], [0.0, 0.0, 0.0], [0.0, 3.205, 0.0], [-3.205, 8.012, 1.133], [-6.409, 4.807, 1.133], [-3.205, 1.602, 1.133], [-3.205, 4.807, 1.133], [-6.409, 8.012, 1.133], [0.0, 1.602, 1.133], [0.0, 4.807, 1.133], [-1.602, 4.807, 2.266], [-4.807, 1.602, 2.266], [1.602, 4.807, 2.266], [-1.602, 1.602, 2.266], [-4.807, 4.807, 2.266], [-4.807, 8.012, 2.266], [-8.012, 4.807, 2.266], [-1.602, 6.409, 3.399], [-4.807, 3.205, 3.399], [1.602, 6.409, 3.399], [-1.602, 3.205, 3.399], [-4.807, 6.409, 3.399], [-8.012, 3.205, 3.399], [1.602, 3.205, 3.399], [-0.002, 3.204, 4.524], [0.002, 6.423, 4.528], [-6.405, 6.393, 4.536], [-0.002, -0.01, 4.529], [-3.21, 3.222, 4.539], [-3.209, 6.416, 4.543], [-6.404, 3.19, 4.544], [-0.008, 4.815, 5.641], [-3.215, 1.621, 5.666], [-6.4, 7.992, 5.662], [0.002, 1.596, 5.648], [-3.22, 4.83, 5.687], [-3.202, 8.003, 5.701], [-6.398, 4.782, 5.679], [1.596, 4.779, 6.756], [-1.603, 1.636, 6.771], [-8.015, 4.759, 6.787], [-1.599, 4.871, 6.791], [-4.816, 7.977, 6.837], [-4.791, 1.624, 6.849], [-4.815, 4.807, 6.861], [1.598, 6.402, 7.828], [-8.02, 6.359, 7.879], [-1.596, 3.284, 7.883], [-8.033, 3.165, 7.964], [-4.801, 3.206, 8.012], [-1.581, 6.443, 8.004], [-4.82, 6.396, 8.023], [0.005, 3.228, 8.995], [3.118, 6.377, 9.025], [0.098, 6.407, 9.068], [-3.141, 3.261, 9.094], [-6.488, 6.384, 9.097], [-6.437, 3.164, 9.135], [-3.19, 6.423, 9.171], [-0.353, 1.626, 10.061], [-2.713, 1.658, 10.151], [0.439, 4.775, 10.182], [-6.889, 8.008, 10.188], [-6.694, 4.75, 10.233], [-2.991, 4.842, 10.342], [-3.307, 7.988, 10.376], [-4.673, 3.211, 11.877], [-5.316, 6.348, 12.06], [-1.071, 6.469, 12.018], [-8.529, 3.417, 12.139], [-0.985, 3.107, 12.446], [1.546, 7.014, 13.556], [-7.858, 5.726, 13.668], [-5.841, 4.792, 15.599], [-3.821, 8.127, 15.386], [1.577, 4.812, 15.265], [-2.578, 4.96, 15.496], [0.064, 1.478, 15.864], [-3.644, 1.543, 15.531], [-6.064, 7.218, 18.273], [-7.84, 4.093, 18.877], [1.286, 7.156, 18.677], [-2.637, 7.167, 18.565], [-0.31, 4.105, 18.684], [-4.076, 3.779, 18.552], [-7.354, 8.731, 21.35], [-8.189, 5.495, 21.741], [-2.254, 2.438, 21.432], [-6.907, 2.277, 21.781], [-1.3, 5.953, 21.654], [-4.72, 5.368, 21.367]]}, "structure_relaxed_in_r2scan": {"lattice_angstrom": [[3.205, 6.409, 0.0], [-9.614, 3.205, 0.0], [-2.323, -0.655, 37.38]], "species": ["P", "P", "La", "La", "La", "La", "La", "P", "P", "P", "P", "P", "P", "P", "B", "B", "B", "B", "B", "B", "B", "P", "P", "P", "P", "P", "P", "P", "B", "B", "B", "B", "B", "B", "B", "P", "P", "P", "P", "P", "P", "P", "B", "B", "B", "B", "B", "B", "B", "P", "P", "P", "P", "P", "P", "P", "B", "B", "B", "B", "B", "B", "B", "P", "P", "P", "P", "P", "P", "P", "B", "B", "B", "B", "B", "B", "B", "P", "P", "P", "P", "P", "P", "P", "B", "B", "B", "B", "B", "B", "B", "P", "P", "P", "P", "P", "P", "P", "B", "B", "B", "B", "B", "B", "B", "P", "P", "P", "P", "P", "P", "P", "B", "B", "B", "B", "B", "B", "B", "P", "P", "P", "P", "P", "P", "P", "B", "B", "B", "B", "B", "B", "B", "P", "P", "P", "P", "P", "P", "P", "La", "La", "La", "La", "La", "P", "P", "La", "La", "La", "La", "La", "La", "La", "La", "La", "La", "La", "La", "La", "La", "La", "La", "La", "La"], "cartesian_positions_angstrom": [[-3.074, 7.838, -13.739], [-0.184, 4.994, -13.563], [-6.795, 8.043, -12.451], [-3.146, 5.194, -12.381], [-0.148, 2.361, -12.178], [-0.384, 7.567, -12.19], [-6.551, 3.98, -12.258], [1.651, 6.551, -10.311], [-7.934, 6.295, -10.272], [-4.74, 3.206, -10.264], [-4.826, 6.768, -10.196], [-8.064, 2.744, -10.16], [-1.655, 3.653, -10.117], [-1.621, 6.005, -10.064], [-6.38, 3.166, -9.132], [0.041, 3.225, -9.131], [0.057, 6.405, -9.108], [3.176, 6.373, -9.072], [-6.406, 6.427, -9.065], [-3.228, 6.405, -9.034], [-3.226, 3.265, -9.029], [0.008, 1.606, -7.979], [-6.41, 4.791, -7.976], [-3.192, 1.61, -7.961], [0.061, 4.811, -7.941], [-3.16, 8.013, -7.932], [-6.45, 8.003, -7.9], [-3.269, 4.828, -7.875], [-8.01, 4.816, -6.829], [-1.59, 1.595, -6.826], [-1.593, 4.818, -6.823], [-4.802, 8.013, -6.817], [-4.781, 1.606, -6.797], [-4.848, 4.798, -6.772], [1.603, 4.802, -6.758], [-1.597, 3.205, -5.687], [-1.59, 6.409, -5.67], [-8.011, 6.399, -5.661], [1.604, 6.418, -5.662], [-4.81, 3.2, -5.655], [-4.82, 6.414, -5.666], [-8.01, 3.21, -5.685], [0.005, 0.002, -4.537], [-0.001, 3.2, -4.536], [-6.414, 3.202, -4.533], [-6.412, 6.411, -4.526], [0.004, 6.412, -4.529], [-3.2, 3.205, -4.537], [-3.205, 6.407, -4.54], [0.0, 1.602, -3.399], [0.0, 4.807, -3.399], [-6.409, 4.807, -3.399], [-6.409, 8.012, -3.399], [-3.205, 1.602, -3.399], [-3.205, 4.807, -3.399], [-3.205, 8.012, -3.399], [-4.807, 8.012, -2.266], [-8.012, 4.807, -2.266], [-4.807, 1.602, -2.266], [-4.807, 4.807, -2.266], [1.602, 4.807, -2.266], [-1.602, 1.602, -2.266], [-1.602, 4.807, -2.266], [-8.012, 3.205, -1.133], [-8.012, 6.409, -1.133], [-4.807, 3.205, -1.133], [-4.807, 6.409, -1.133], [1.602, 6.409, -1.133], [-1.602, 3.205, -1.133], [-1.602, 6.409, -1.133], [-3.205, 6.409, 0.0], [-6.409, 3.205, 0.0], [0.0, 6.409, 0.0], [-3.205, 3.205, 0.0], [-6.409, 6.409, 0.0], [0.0, 0.0, 0.0], [0.0, 3.205, 0.0], [-3.205, 8.012, 1.133], [-6.409, 4.807, 1.133], [-3.205, 1.602, 1.133], [-3.205, 4.807, 1.133], [-6.409, 8.012, 1.133], [0.0, 1.602, 1.133], [0.0, 4.807, 1.133], [-1.602, 4.807, 2.266], [-4.807, 1.602, 2.266], [1.602, 4.807, 2.266], [-1.602, 1.602, 2.266], [-4.807, 4.807, 2.266], [-4.807, 8.012, 2.266], [-8.012, 4.807, 2.266], [-1.602, 6.409, 3.399], [-4.807, 3.205, 3.399], [1.602, 6.409, 3.399], [-1.602, 3.205, 3.399], [-4.807, 6.409, 3.399], [-8.012, 3.205, 3.399], [1.602, 3.205, 3.399], [-0.001, 3.206, 4.525], [0.002, 6.421, 4.527], [-6.406, 6.395, 4.535], [0.0, -0.009, 4.529], [-3.207, 3.221, 4.54], [-3.209, 6.42, 4.545], [-6.405, 3.194, 4.544], [-0.006, 4.817, 5.646], [-3.211, 1.62, 5.664], [-6.398, 7.993, 5.661], [0.004, 1.598, 5.649], [-3.212, 4.829, 5.686], [-3.203, 8.01, 5.704], [-6.404, 4.787, 5.678], [1.599, 4.782, 6.756], [-1.599, 1.641, 6.768], [-8.018, 4.758, 6.787], [-1.594, 4.868, 6.797], [-4.819, 7.984, 6.838], [-4.786, 1.619, 6.84], [-4.814, 4.805, 6.844], [1.597, 6.412, 7.828], [-8.017, 6.357, 7.873], [-1.586, 3.282, 7.889], [-8.035, 3.17, 7.966], [-4.792, 3.207, 7.998], [-1.578, 6.448, 7.996], [-4.82, 6.389, 8.007], [0.015, 3.226, 8.993], [3.116, 6.388, 9.027], [0.101, 6.417, 9.065], [-3.134, 3.266, 9.091], [-6.483, 6.377, 9.09], [-6.432, 3.174, 9.126], [-3.189, 6.419, 9.154], [-0.365, 1.641, 10.067], [-2.719, 1.66, 10.144], [0.436, 4.775, 10.153], [-6.877, 8.001, 10.158], [-6.677, 4.76, 10.237], [-2.969, 4.841, 10.316], [-3.336, 7.994, 10.333], [-4.67, 3.208, 11.825], [-5.238, 6.381, 12.087], [-1.069, 6.473, 12.012], [-8.519, 3.378, 12.104], [-0.932, 3.133, 12.527], [1.568, 6.962, 13.46], [-7.722, 5.647, 13.664], [-5.704, 4.708, 15.665], [-4.012, 7.978, 15.676], [1.747, 4.784, 15.335], [-2.213, 4.805, 15.648], [0.092, 1.45, 15.811], [-3.574, 1.671, 15.466], [-5.787, 6.847, 18.498], [-7.485, 3.758, 18.671], [1.486, 6.967, 18.747], [-2.186, 6.985, 18.559], [-0.05, 3.82, 18.803], [-3.724, 3.596, 18.704], [-6.527, 8.842, 21.48], [-7.769, 5.703, 21.911], [-1.952, 2.374, 21.658], [-6.189, 2.417, 21.918], [-0.665, 5.859, 21.891], [-4.158, 5.548, 21.518]]}}], "notes_on_the_results": {"notes": ["in cells 1, 2 and 3 the two interfaces together are rich in the semiconductor's anions, as the search could choose among a face's endings and add atoms; a real contact with fewer to draw on could have another barrier", "the relaxation of cells 1 and 3 stopped before it had settled, so those values aren't a fully relaxed interface's", "in all of its cells the two crystals have mixed, so the interface isn't abrupt: the barrier there is that of the mixed layer found, and not of the contact's own crystal and face, and the interface energy includes the heat of that reaction, as far as this thin cell and short search let it go", "the search could add or remove atoms at the chemical potentials given, as if from a reservoir, and the interface energy includes what that gained; had the two crystals been their only source, with pure elements left over, the same cells would give −0.92 J/m², or less if those elements reacted in turn"]}, "run_times": ["structure search with the learned potential PET-MAD, 4 runs (118 to 165 atoms): 574 to 1,218 s each on 16 vCPUs (AMD EPYC).", "r²SCAN relaxation in our DFT code, 3 runs (118 to 165 atoms): 204 to 415 s each on 16 vCPUs (AMD EPYC).", "r²SCAN single point in our DFT code (118 atoms): 165 s on 16 vCPUs (AMD EPYC).", "r²SCAN single point in our DFT code, 2 runs (165 atoms): 135 to 172 s each on 16 vCPUs (AMD EPYC, Intel Xeon)."]}